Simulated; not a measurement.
{"formula": "Ti2Ta2C3", "space_group": "C2/m", "property": "plasma frequency and Fermi velocity", "method": {"name": "r²SCAN", "program": "The DFT code and BoltzTraP2 26.3.1", "known_error": "In our tests on 28 metals, its plasma frequencies missed the measured ones by 13% in the median and were mostly too high, most of all in the magnets Fe and FeSn, at 1.7 and 2.6 times the measured."}, "notes": ["BoltzTraP2 interpolated the bands from 1886 irreducible k-points. The sums over the Fermi surface are at 300 K, without spin–orbit coupling. The plasma frequency is Drude's, unscreened. All electrons are taken to have one mean free path λ, which isn't calculated. Correlations that make electrons heavier are left out."], "structure": {"cell": {"a": 10.176, "b": 3.112, "c": 5.352, "beta": 99.86}, "sites": [["Ti", "4i", 0.3739, 0, 0.1131], ["Ta", "4i", 0.1303, 0, 0.366], ["C", "2a", 0, 0, 0], ["C", "4i", 0.2509, 0, 0.7519]], "relaxed_in": "r²SCAN", "starting_structure": "a calculated one from the Alexandria database"}, "values": {"plasma_frequency_eV": 3.32, "rms_fermi_velocity_1e5_m_per_s": 4.19, "resistivity_times_mean_free_path_1e-16_ohm_m2": 20.1, "lowest_plasma_frequency_eV": 2.69, "highest_plasma_frequency_eV": 3.95, "resistivity_times_mean_free_path_along_best_axis_1e-16_ohm_m2": 15.0, "resistivity_times_mean_free_path_along_worst_axis_1e-16_ohm_m2": 29.6}, "ground_state": {"method": "r²SCAN", "program": "dft", "energy_above_hull_meV_per_atom": 50, "magnetic_order": "none"}, "notes_on_the_results": {"notes": ["The plasma frequency is 3.95 eV along b, 3.19 at 5° from c and 2.69 at 5° from the normal to the bc plane, with a root mean square of 3.32. On their own k-mesh, these sums have 0.29 states per eV and atom at the Fermi level.", "The resistivity times λ is 15.0 × 10⁻¹⁶ Ω m² along b, 20.5 at 3° from c and 29.6 at 3° from the normal to the bc plane, with a harmonic mean of 20.1.", "The remaining notes are on the crystal's structure and ground state.", "Another structure of this formula, one from Alexandria in space group C2/m too but with its atoms arranged differently, lies 29 meV per atom below the crystal."]}, "run_times": {"this_property": ["r²SCAN single point with band energies, 5 runs (7 atoms, 600 k-points): from 7 s (bands at 320 k-points) to 15 s (bands at 1,886 k-points) on 16 vCPUs (AMD EPYC), summing to 54 s.", "BoltzTraP2, band interpolation and Boltzmann transport, 3 runs (7 atoms, 4 bands): from 4 s (262 irreducible k-points) to 13 s (1,886 irreducible k-points) on 4 vCPUs (AMD EPYC), summing to 21 s.", "Together these used 16 vCPU-minutes."]}}